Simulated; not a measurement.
{"formula": "ScPd5Si", "space_group": "P4/mmm", "property": "plasma frequency and Fermi velocity", "method": {"name": "r²SCAN", "program": "The DFT code and BoltzTraP2 26.3.1", "known_error": "In our tests on 28 metals, its plasma frequencies missed the measured ones by 13% in the median and were mostly too high, most of all in the magnets Fe and FeSn, at 1.7 and 2.6 times the measured."}, "notes": ["BoltzTraP2 interpolated the bands from 192 irreducible k-points. The sums over the Fermi surface are at 300 K, without spin–orbit coupling. The plasma frequency is Drude's, unscreened. All electrons are taken to have one mean free path λ, which isn't calculated. Correlations that make electrons heavier are left out."], "values": {"plasma_frequency_eV": 3.82, "rms_fermi_velocity_1e5_m_per_s": 7.54, "resistivity_times_mean_free_path_1e-16_ohm_m2": 26.2, "lowest_plasma_frequency_eV": 3.5, "highest_plasma_frequency_eV": 3.98, "resistivity_times_mean_free_path_along_best_axis_1e-16_ohm_m2": 24.5, "resistivity_times_mean_free_path_along_worst_axis_1e-16_ohm_m2": 30.3}, "structure": {"cell": {"a": 3.947, "c": 6.944}, "sites": [["Sc", "1a", 0, 0, 0], ["Pd", "1c", 0.5, 0.5, 0], ["Pd", "4i", 0, 0.5, 0.2944], ["Si", "1d", 0.5, 0.5, 0.5]], "relaxed_in": "r²SCAN", "starting_structure": "a calculated one from the Alexandria database"}, "ground_state": {"method": "r²SCAN", "program": "dft", "energy_above_hull_meV_per_atom": 0, "magnetic_order": "none"}, "notes_on_the_results": {"notes": ["The plasma frequency is 3.98 eV in the ab plane and 3.50 along c, with a root mean square of 3.82. On their own k-mesh, these sums have 0.15 states per eV and atom at the Fermi level.", "The resistivity times λ is 24.5 × 10⁻¹⁶ Ω m² in the ab plane and 30.3 along c, with a harmonic mean of 26.2."]}, "run_times": {"this_property": ["r²SCAN single point with band energies, 2 runs (7 atoms, 392 k-points): 13 s (bands at 75 k-points) and 13 s (bands at 192 k-points) on 4 vCPUs (AMD EPYC).", "r²SCAN single point with band energies (7 atoms, 392 k-points, bands at 320 k-points): 10 s on 16 vCPUs (AMD EPYC).", "BoltzTraP2, band interpolation and Boltzmann transport, 2 runs (7 atoms, 5 bands): 12 s (75 irreducible k-points) and 12 s (192 irreducible k-points) on 4 vCPUs (AMD EPYC).", "Together these used 6.0 vCPU-minutes."]}}